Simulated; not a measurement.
{"material": "amorphous SiO₂/largely crystalline HfO₂ with an oxide layer of 75% Ta and 25% V", "family": "dipole layers between amorphous silica and largely crystalline hafnia", "design": {"dopant": "Ta", "codopant": "V", "share": 25}, "added_cations_1e14_per_cm2": {"Ta": 5.44, "V": 1.81}, "method": "Learned potentials made this structure. NEP89 quenched the two films, and PET-MAD relaxed them, and then, with every mass set to 25 u, melted the middle of the stack at 5000 K, held it at 3200 K for 4.5 ps, cooled it to 1400 K in 9 ps and then to 100 K, and relaxed it. r²SCAN at 500 eV (PAW, Γ point, dipole correction) then relaxed it for up to 12 steps, towards 0.12 eV/Å. Atoms tagged 0 stayed where the potentials put them, and those tagged 2 moved as one body. The undoped stacks' and crystalline oxides' values were calculated beforehand in the DFT code, with the same PAW files. A threshold shift is the vacuum step of a blank, which is the same stack with a layer of HfO₂, less this stack's.", "check_against_measurements": "This method missed its check: for six elements, differences between mean shifts were 0.32 V off, where 0.25 was allowed and predicting no change gives 0.44. That supports a large change's direction, and not its size. The other quantities are unchecked. No measured shift was compared for V.", "limits": "There is no silicon channel, gate metal or fixed charge, and the layer was put at the interface by hand. The potentials have no explicit long-range electrostatics. PET-MAD's energies favour large dipoles more than r²SCAN's do, so it probably exaggerates differences between layers. The slab's free faces can set its gap. The melt's height is fixed by an assumed volume for each oxide, which the added thickness mostly repeats.", "note": "This is one small glass. Its step scatters from glass to glass by 0.6 to 1.2 V, depending on the layer, so only the mean of many is a prediction. A state's shares are as the DFT code divides it among the atoms, and another division would give other shares.", "zero_of_the_shifts": "The blank only adds HfO₂ to HfO₂, which should shift nothing, yet its vacuum step lies 0.26 ± 0.05 V from that of the stack with no layer, for an unknown cause. So the zero of these shifts is unsure by about that much, and those from the blank were mostly more negative than the measured ones. This layer's mean shift is negative from the blank and positive from the stack with no layer, so the calculation doesn't show which way it moves a threshold.", "threshold_shift_of_all_cells_V": {"mean": -0.199, "standard_error": 0.051, "cells": 126, "mean_from_the_stack_with_no_layer": 0.058}, "r2SCAN": {"vacuum_step_hafnia_less_silica_eV": -0.987, "slab_gap_eV": 2.306, "highest_filled_state_shares": {"O": 0.95, "Si": 0.0, "Hf": 0.05, "Ta": 0.0, "V": 0.0}, "lowest_empty_state_shares": {"O": 0.27, "Si": 0.01, "Hf": 0.0, "Ta": 0.05, "V": 0.68}, "threshold_shift_V": -0.506, "largest_force_left_eV_per_angstrom": 0.118, "dopants": {"Ta": {"effective_coordination_number": 4.43, "oxygen_bond_angstrom": 1.888, "share_of_its_oxygens_on_Si": 0.3, "share_of_its_oxygens_on_Hf": 0.3}, "V": {"effective_coordination_number": 3.8, "oxygen_bond_angstrom": 1.73, "share_of_its_oxygens_on_Si": 0.33, "share_of_its_oxygens_on_Hf": 0.22}}, "Si_O_Si_bridges": 43, "oxygens_on_one_Si": 10, "O_O_bonds": 0}, "HSE06_on_that_structure": {"vacuum_step_hafnia_less_silica_eV": -1.07, "slab_gap_eV": 3.521}, "structure_from_the_learned_potentials": {"cell_angstrom": [10.5, 10.5, 30.0], "elements": "O Si Si O O Si Si O O Si O O Si O O O O O Si O O O O O O O O O Si O O Si O O O Si Si O O O Si O O O Si O O Si O O Si Si Si O Si O O O O Si O O Si Si Si O Si Si O O O O Hf Hf O Hf Hf O O O Hf Hf O O O O O O O O O O Hf O O O Hf Hf Hf O O O O O O Hf O Hf O O O O O O O O O Hf Hf Hf O O O Hf O O O Hf O O Hf Hf Hf O O Hf O O Hf O O Hf O Hf O O Ta O O O O O O O O Ta O O Ta Ta O O Ta Ta O O V O O V O O", "tags": "1000101111101001001100001010101011101111000010000101110001101010001001101211121122121222121222211212211122211212112222212111111212112122221111221111111111111111111111111111", "positions_angstrom": [[10.332, 0.33, 9.821], [2.773, 7.508, 6.193], [5.548, 6.995, 6.997], [3.584, 1.217, 7.938], [1.765, 2.335, 9.434], [3.217, 6.475, 8.703], [9.893, 4.55, 10.601], [4.153, 2.967, 13.623], [3.045, 0.403, 10.342], [3.739, 10.253, 11.632], [7.401, 2.519, 9.485], [2.497, 7.604, 7.792], [1.503, 0.937, 13.21], [8.548, 8.969, 6.035], [0.393, 4.509, 6.771], [1.521, 7.266, 12.379], [6.854, 7.806, 7.509], [10.115, 5.268, 9.134], [3.263, 1.694, 9.418], [6.535, 6.276, 12.434], [9.142, 8.653, 8.605], [6.147, 5.694, 6.235], [2.276, 0.732, 5.805], [8.913, 0.657, 7.572], [9.945, 2.948, 10.32], [10.33, 0.14, 5.427], [3.456, 8.69, 11.404], [8.212, 4.478, 7.478], [2.142, 7.824, 11.007], [4.796, 1.503, 5.655], [8.477, 4.96, 11.242], [2.027, 4.667, 6.725], [2.822, 6.585, 10.234], [6.789, 8.716, 11.524], [4.552, 2.502, 9.939], [0.05, 9.358, 9.025], [5.922, 3.281, 9.549], [2.901, 0.137, 12.978], [5.284, 0.238, 11.609], [6.86, 5.784, 17.139], [6.69, 4.342, 6.936], [7.545, 0.778, 5.311], [4.416, 7.71, 6.04], [2.776, 3.269, 6.315], [6.804, 10.289, 11.209], [5.593, 3.934, 8.078], [2.401, 5.958, 5.757], [9.656, 5.201, 7.587], [9.346, 6.672, 6.976], [5.565, 8.953, 14.196], [8.824, 0.057, 6.04], [0.519, 1.738, 10.313], [1.164, 5.808, 12.98], [0.967, 8.505, 10.084], [1.202, 10.078, 6.133], [2.55, 5.073, 8.213], [4.798, 6.534, 8.357], [0.451, 4.993, 11.759], [2.431, 4.892, 13.466], [6.364, 1.635, 6.068], [6.04, 4.326, 10.767], [6.475, 1.238, 7.651], [7.026, 4.822, 11.939], [3.366, 1.736, 6.422], [7.773, 1.135, 8.634], [0.888, 9.844, 7.723], [7.715, 3.425, 14.66], [8.456, 7.984, 7.301], [6.737, 3.186, 5.823], [4.663, 1.655, 18.568], [7.376, 10.494, 9.72], [1.851, 8.677, 5.539], [4.654, 3.183, 20.476], [4.612, 2.152, 24.263], [2.779, 7.284, 20.735], [8.108, 3.019, 20.548], [1.04, 8.41, 20.589], [2.861, 1.003, 24.687], [7.74, 10.423, 15.343], [8.819, 7.913, 16.494], [2.858, 10.069, 23.16], [6.364, 10.068, 23.158], [0.935, 7.043, 19.069], [4.611, 3.405, 22.681], [9.914, 4.515, 21.049], [6.364, 8.695, 24.628], [9.862, 8.694, 24.639], [8.122, 8.657, 22.676], [6.333, 9.91, 17.341], [2.859, 6.256, 24.688], [6.466, 9.766, 21.012], [4.612, 0.68, 22.872], [9.859, 4.814, 23.164], [8.111, 5.933, 22.868], [6.362, 1.003, 24.686], [1.18, 9.756, 19.089], [8.127, 8.311, 20.62], [4.611, 7.402, 24.26], [2.635, 5.948, 19.128], [1.103, 8.656, 22.676], [8.114, 3.407, 22.679], [8.058, 1.549, 19.037], [8.153, 9.572, 18.979], [1.807, 2.092, 14.274], [1.11, 0.684, 22.871], [2.858, 4.816, 23.166], [4.61, 5.93, 22.873], [1.169, 3.16, 20.494], [6.259, 4.529, 20.99], [6.363, 3.444, 24.634], [9.909, 2.046, 20.721], [8.113, 0.683, 22.868], [0.999, 1.583, 11.837], [1.208, 1.726, 18.987], [1.11, 3.405, 22.684], [2.857, 8.696, 24.628], [6.361, 6.255, 24.686], [8.113, 2.15, 24.261], [6.361, 4.816, 23.163], [6.451, 5.753, 19.308], [4.612, 8.655, 22.676], [6.364, 7.229, 20.821], [4.6, 6.683, 19.098], [6.34, 0.39, 19.358], [2.778, 9.806, 21.078], [6.246, 1.951, 20.721], [1.062, 4.518, 19.028], [8.113, 7.402, 24.259], [3.002, 1.984, 20.71], [9.857, 3.442, 24.638], [9.999, 0.58, 19.276], [2.841, 0.434, 19.407], [1.108, 7.403, 24.26], [2.994, 4.543, 20.774], [9.858, 6.251, 24.688], [9.861, 10.064, 23.161], [9.861, 0.999, 24.689], [1.109, 5.931, 22.872], [4.579, 8.219, 20.59], [8.135, 4.407, 19.164], [3.652, 9.226, 16.456], [9.814, 5.761, 19.418], [2.861, 3.445, 24.639], [1.11, 2.149, 24.266], [8.578, 4.666, 15.243], [4.715, 1.271, 15.924], [8.33, 9.59, 16.996], [6.65, 3.109, 15.897], [0.438, 6.172, 14.398], [5.176, 4.069, 18.586], [9.774, 5.712, 17.22], [8.518, 8.851, 13.495], [1.241, 3.865, 15.854], [0.193, 0.113, 13.759], [8.127, 6.928, 19.103], [8.803, 0.295, 13.8], [9.788, 0.15, 17.227], [8.657, 2.144, 14.333], [5.1, 9.943, 15.844], [6.886, 7.942, 13.282], [9.829, 7.234, 20.937], [7.824, 0.596, 12.217], [5.099, 2.893, 16.961], [0.877, 5.548, 16.182], [2.406, 6.094, 17.083], [9.84, 9.817, 20.963], [8.12, 6.137, 16.168], [3.805, 3.787, 16.075], [7.042, 3.848, 13.244], [2.897, 3.468, 14.434], [4.541, 9.713, 19.263], [7.268, 6.85, 14.862]]}, "structure_after_r2SCAN": {"cell_angstrom": [10.5, 10.5, 30.0], "elements": "O Si Si O O Si Si O O Si O O Si O O O O O Si O O O O O O O O O Si O O Si O O O Si Si O O O Si O O O Si O O Si O O Si Si Si O Si O O O O Si O O Si Si Si O Si Si O O O O Hf Hf O Hf Hf O O O Hf Hf O O O O O O O O O O Hf O O O Hf Hf Hf O O O O O O Hf O Hf O O O O O O O O O Hf Hf Hf O O O Hf O O O Hf O O Hf Hf Hf O O Hf O O Hf O O Hf O Hf O O Ta O O O O O O O O Ta O O Ta Ta O O Ta Ta O O V O O V O O", "tags": "1000101111101001001100001010101011101111000010000101110001101010001001101211121122121222121222211212211122211212112222212111111212112122221111221111111111111111111111111111", "positions_angstrom": [[10.342, 0.326, 9.82], [2.773, 7.508, 6.193], [5.548, 6.995, 6.997], [3.584, 1.217, 7.938], [1.789, 2.315, 9.461], [3.217, 6.475, 8.703], [9.914, 4.538, 10.6], [4.227, 2.877, 13.486], [3.097, 0.365, 10.321], [3.802, 10.189, 11.59], [7.42, 2.516, 9.474], [2.497, 7.604, 7.792], [1.584, 0.865, 13.187], [8.548, 8.969, 6.035], [0.393, 4.509, 6.771], [1.549, 7.228, 12.381], [6.854, 7.806, 7.509], [10.115, 5.268, 9.134], [3.282, 1.674, 9.423], [6.518, 6.164, 12.459], [9.142, 8.653, 8.605], [6.147, 5.694, 6.235], [2.276, 0.732, 5.805], [8.913, 0.657, 7.572], [9.967, 2.935, 10.328], [10.33, 0.14, 5.427], [3.47, 8.64, 11.358], [8.212, 4.478, 7.478], [2.135, 7.796, 11.0], [4.796, 1.503, 5.655], [8.501, 4.968, 11.231], [2.027, 4.667, 6.725], [2.8, 6.551, 10.226], [6.876, 8.6, 11.449], [4.574, 2.475, 9.942], [0.05, 9.358, 9.025], [5.931, 3.262, 9.54], [2.985, 0.092, 12.935], [5.353, 0.129, 11.572], [7.044, 5.628, 17.047], [6.69, 4.342, 6.936], [7.545, 0.778, 5.311], [4.416, 7.71, 6.04], [2.776, 3.269, 6.315], [6.87, 10.18, 11.177], [5.593, 3.934, 8.078], [2.401, 5.958, 5.757], [9.656, 5.201, 7.587], [9.346, 6.672, 6.976], [5.683, 8.847, 14.112], [8.824, 0.057, 6.04], [0.535, 1.722, 10.326], [1.235, 5.752, 12.969], [0.956, 8.49, 10.089], [1.202, 10.078, 6.133], [2.55, 5.073, 8.213], [4.798, 6.534, 8.357], [0.478, 4.963, 11.756], [2.515, 4.825, 13.407], [6.364, 1.635, 6.068], [6.058, 4.298, 10.756], [6.475, 1.238, 7.651], [7.06, 4.743, 11.928], [3.366, 1.736, 6.422], [7.773, 1.135, 8.634], [0.888, 9.844, 7.723], [7.843, 3.278, 14.571], [8.456, 7.984, 7.301], [6.737, 3.186, 5.823], [4.837, 1.464, 18.468], [7.391, 10.466, 9.684], [1.851, 8.677, 5.539], [4.841, 2.963, 20.392], [4.814, 1.914, 24.166], [2.968, 7.066, 20.631], [8.306, 2.802, 20.452], [1.232, 8.198, 20.485], [3.063, 0.765, 24.59], [7.896, 10.237, 15.262], [9.061, 7.732, 16.446], [3.061, 9.831, 23.062], [6.566, 9.829, 23.061], [1.117, 6.842, 18.957], [4.814, 3.166, 22.584], [10.114, 4.283, 20.947], [6.566, 8.457, 24.531], [10.064, 8.456, 24.542], [8.325, 8.418, 22.579], [6.521, 9.742, 17.252], [3.061, 6.018, 24.591], [6.674, 9.545, 20.917], [4.814, 0.442, 22.775], [10.061, 4.576, 23.067], [8.313, 5.694, 22.771], [6.565, 0.764, 24.589], [1.383, 9.551, 18.987], [8.322, 8.094, 20.53], [4.813, 7.164, 24.162], [2.835, 5.753, 19.032], [1.305, 8.418, 22.579], [8.316, 3.168, 22.582], [8.26, 1.337, 18.954], [8.335, 9.356, 18.881], [1.912, 2.025, 14.241], [1.313, 0.445, 22.773], [3.06, 4.577, 23.069], [4.812, 5.691, 22.776], [1.37, 2.951, 20.391], [6.453, 4.308, 20.894], [6.565, 3.206, 24.537], [10.114, 1.827, 20.624], [8.316, 0.445, 22.77], [1.022, 1.537, 11.844], [1.408, 1.529, 18.892], [1.312, 3.167, 22.586], [3.059, 8.457, 24.53], [6.563, 6.016, 24.589], [8.316, 1.912, 24.164], [6.563, 4.578, 23.066], [6.639, 5.548, 19.228], [4.814, 8.416, 22.579], [6.556, 7.008, 20.74], [4.798, 6.494, 19.0], [6.538, 0.183, 19.279], [2.98, 9.579, 20.974], [6.434, 1.734, 20.624], [1.263, 4.321, 18.922], [8.315, 7.164, 24.162], [3.199, 1.761, 20.62], [10.059, 3.204, 24.54], [10.208, 0.377, 19.182], [3.042, 0.222, 19.306], [1.31, 7.165, 24.163], [3.191, 4.324, 20.678], [10.06, 6.012, 24.591], [10.064, 9.826, 23.064], [10.063, 0.761, 24.592], [1.311, 5.693, 22.775], [4.772, 8.004, 20.498], [8.321, 4.195, 19.077], [3.82, 9.088, 16.433], [10.0, 5.552, 19.338], [3.063, 3.207, 24.542], [1.312, 1.911, 24.168], [8.716, 4.526, 15.124], [4.86, 1.112, 15.828], [8.528, 9.407, 16.918], [6.798, 2.954, 15.814], [0.537, 6.086, 14.406], [5.34, 3.882, 18.492], [9.898, 5.5, 17.157], [8.665, 8.718, 13.346], [1.393, 3.773, 15.803], [0.332, -0.021, 13.741], [8.314, 6.718, 19.025], [8.934, 0.131, 13.722], [9.98, -0.028, 17.127], [8.768, 1.994, 14.234], [5.259, 9.789, 15.789], [6.997, 7.829, 13.217], [10.028, 7.011, 20.849], [7.906, 0.471, 12.171], [5.249, 2.724, 16.866], [1.038, 5.443, 16.165], [2.619, 5.958, 16.994], [10.035, 9.594, 20.857], [8.308, 5.987, 16.084], [3.956, 3.631, 15.976], [7.116, 3.711, 13.183], [3.015, 3.387, 14.357], [4.754, 9.512, 19.185], [7.471, 6.781, 14.798]]}, "run_times": ["melt and quench of 2 cells with the learned potential PET-MAD, 64 runs (172 atoms): 2,149 to 5,078 s each on 4 vCPUs (AMD EPYC, Intel Xeon).", "r²SCAN relaxation, 128 runs (172 atoms): 144 to 738 s each on 16 vCPUs (AMD EPYC, Intel Xeon).", "HSE06 single point, 4 runs (172 atoms): 580 to 1,245 s each on 16 vCPUs (AMD EPYC, Intel Xeon)."]}